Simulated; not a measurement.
{"formula": "BaSeF", "space_group": "C2/m", "property": "effective masses", "method": {"name": "r²SCAN+rVV10 without spin–orbit coupling or phonons, as the bare bands' conductivity masses, averaged over each edge's carriers at 300 K", "program": "The DFT code and BoltzTraP2 26.3.1", "known_error": "In our tests against HSE06 with spin–orbit coupling, r²SCAN's mean masses were 8% off for the electrons of 12 semiconductors and 13% off for the holes of nine, which were mostly too light."}, "notes": ["A carrier's mass is the harmonic mean over directions.", "The distance to the next band is the least at one k-point, among the states within 0.1 eV of the edge.", "Coordinates of k are in the reciprocal axes of the conventional cell.", "The remaining notes are on the crystal's structure and ground state.", "The gap in r²SCAN+rVV10 is typically 20 to 30% too narrow, by our tests."], "values": {"electron_mass_mₑ": 2.2, "electron_masses_by_direction_mₑ": {"at 21° from [101]": 1.3, "at 11° from [10−1]": 2.7, "along b": 4.5}, "electron_density_of_states_mass_mₑ": 3.5, "effective_density_of_conduction_states_at_300_K_per_cm3": 1.6e+20, "conduction_bottom_at": "near k = (0.61, 0.01, −0.37)", "distance_to_the_next_conduction_band_eV": 2.0, "hole_mass_mₑ": 2.6, "hole_masses_by_direction_mₑ": {"along b": 0.98, "at 5° from the normal to the bc plane": 8.9, "at 5° from c": 34}, "hole_density_of_states_mass_mₑ": 6.7, "effective_density_of_valence_states_at_300_K_per_cm3": 4.4e+20, "valence_top_at": "near k = (0.51, 0.01, 0.16)", "distance_to_the_next_valence_band_eV": 0.26}, "structure": {"cell": {"a": 6.274, "b": 6.371, "c": 7.452, "beta": 103.78}, "sites": [["Ba", "4i", 0.2072, 0, 0.8008], ["Se", "4i", 0.348, 0, 0.3702], ["F", "4g", 0, 0.2379, 0]], "relaxed_in": "r²SCAN+rVV10", "starting_structure": "a calculated one from the Alexandria database"}, "ground_state": {"method": "r²SCAN+rVV10", "program": "dft", "energy_above_hull_meV_per_atom": 0, "magnetic_order": "none"}, "notes_on_the_results": {"notes": ["The remaining notes are on the crystal's structure and ground state.", "The crystal's relaxation began in space group P-1 with 6 atoms in the primitive cell, and ended within 0.03 Å of the higher symmetry of space group C2/m."]}, "run_times": {"this_property": ["r²SCAN+rVV10 single point with band energies, 5 runs (6 atoms, 72 k-points): from 5 s (bands at 201 k-points) to 9 s (bands at 320 k-points) on 16 vCPUs (AMD EPYC), summing to 34 s.", "r²SCAN+rVV10 single point with band energies (6 atoms, 72 k-points, bands at 2 k-points): 5 s on 4 vCPUs (Intel Xeon).", "BoltzTraP2, band interpolation and Boltzmann transport (6 atoms, 3 bands, 705 irreducible k-points): 13 s on 4 vCPUs (AMD EPYC).", "Together these used 10 vCPU-minutes."]}}